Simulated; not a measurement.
{"formula": "RbC4N5", "space_group": "P2_1/c", "property": "effective masses", "method": {"name": "r²SCAN without spin–orbit coupling or phonons, as the bare bands' conductivity masses, averaged over each edge's carriers at 300 K", "program": "The DFT code and BoltzTraP2 26.3.1"}, "notes": ["A carrier's mass is the harmonic mean over directions.", "The distance to the next band is the least at one k-point, among the states within 0.1 eV of the edge.", "A density-of-states mass gives the effective density of states at 300 K, and can lie under the conductivity mass where a band isn't parabolic.", "Values are capped at 50 mₑ. A heavier mass is only rough, and the interpolation's noise can make it far too light.", "Coordinates of k are in the reciprocal axes of the conventional cell.", "The remaining notes are on the crystal's structure and ground state.", "The gap in r²SCAN is typically 20 to 30% too narrow, by our tests."], "caution": "Some of these results are doubtful; see the notes after them.", "structure": {"cell": {"a": 9.424, "b": 10.64, "c": 7.069, "beta": 102.88}, "sites": [["Rb", "4e", 0.1806, 0.1486, 0.4316], ["C", "4e", 0.1922, 0.5445, 0.4852], ["C", "4e", 0.1938, 0.6764, 0.4755], ["C", "4e", 0.3075, 0.7396, 0.0478], ["C", "4e", 0.4516, 0.7367, 0.6467], ["N", "4e", 0.0765, 0.7458, 0.3923], ["N", "4e", 0.1169, 0.6346, 0.9139], ["N", "4e", 0.192, 0.064, 0.9955], ["N", "4e", 0.2548, 0.6224, 0.0066], ["N", "4e", 0.4297, 0.2182, 0.7711]], "relaxed_in": "r²SCAN", "starting_structure": "a measured one from the Crystallography Open Database"}, "values": {"electron_mass_mₑ": 8.4, "electron_masses_by_direction_mₑ": {"along b": 5.0, "along c": 7.0, "normal to the bc plane": "over 50"}, "electron_density_of_states_mass_mₑ": 7.8, "effective_density_of_conduction_states_at_300_K_per_cm3": 5.5e+20, "conduction_bottom_at": "zone-boundary point k = (0.5, 0, 0)", "distance_to_the_next_conduction_band_eV": 0.0, "hole_mass_mₑ": 25, "hole_masses_by_direction_mₑ": {"along b": 20, "at 9° from [10−1]": 24, "at 23° from the normal to the ab plane": 32}, "hole_density_of_states_mass_mₑ": 13, "effective_density_of_valence_states_at_300_K_per_cm3": 1.2e+21, "valence_top_at": "Γ", "distance_to_the_next_valence_band_eV": 0.0}, "ground_state": {"method": "r²SCAN", "program": "dft", "energy_above_hull_meV_per_atom": 294, "magnetic_order": "none"}, "notes_on_the_results": {"notes": ["The conduction band comes within 0.02 eV of its bottom at Γ too.", "Electrons, whose edge lies at the zone-boundary point k = (0.5, 0, 0): 5.01 mₑ along b, 6.99 along c and 79 normal to the bc plane, with a harmonic mean of 8.45. Their band comes within 0.02 eV of that edge at Γ, where the gap counts as direct. Their density-of-states mass, with all bands and valleys, is 7.82 mₑ. At the edge's own wavevector, the next band lies 0.21 eV higher. Among the states within 0.1 eV of the edge, that vertical distance falls to zero."], "on_the_method": {"known_error": "We have no test on bands as narrow as its electrons' and holes', whose masses depend strongly on the functional, and whose real carriers often hop as small polarons."}}, "run_times": {"this_property": ["r²SCAN single point with band energies, 5 runs (40 atoms, 20 k-points): from 16 s (bands at 32 k-points) to 79 s (bands at 320 k-points) on 16 vCPUs (AMD EPYC), summing to 3.7 min.", "BoltzTraP2, band interpolation and Boltzmann transport (40 atoms, 12 bands, 236 irreducible k-points): 3 s on 4 vCPUs (Intel Xeon).", "Together these used 60 vCPU-minutes."]}}